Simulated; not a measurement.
{"formula": "V3Mn4Co", "space_group": "P4/mmm", "property": "magnetic ground state among collinear orders", "method": {"name": "r²SCAN", "program": "dft", "known_error": "On metals of V to Ni other than oxides and halides in our tests, it told rightly whether a magnet has a net moment or is an antiferromagnet in 82 of 96, made strong magnets' net moments 14% too large on average, and gave moments to 13 of 22 that have no magnetic order. Its competing phases and elements may have used any of our builds. Put on one zero, their energies agreed within 0.13 meV per atom in nine of ten, but about one magnetic run in fifty ended in another state."}, "notes": ["The moments are spins alone, and a site's is that within a sphere whose radius is about 0.4 of its atom's shortest bond.", "A label such as V1 counts that element's sites, in the structure's order.", "Moments that are too large can reverse the polarisation's sign, as they do in iron.", "r²SCAN puts the magnetic metals Cr, Fe and Co too low in energy beside many of their compounds, so one that has been made can seem unstable, most of all where that element is among its competing phases.", "In our tests r²SCAN made most magnetic metals' net moments too large, a few by over half. A weak moment can be several times too large, and even a large one may not be real.", "r²SCAN's large moments on V made several metals' volumes over 5% too large in our tests."], "caution": "Some of these results are doubtful; see the notes after them.", "values": {"magnetic_order": "ferrimagnetic", "kind_of_order_is_decided_in_this_method": true, "net_moment_μB_per_formula_unit": 5.36, "magnetisation_T": 0.61, "site_moments_μB": {"V1": -1.84, "V2": -1.92, "Mn1": 2.43, "Mn2": 2.96, "Co": 1.71}, "spin_polarisation_at_fermi_level_percent": -5, "list_of_orders": [{"order": "the ground state's order (spins opposed in none of the Co–Mn2 pairs at 2.50 Å, all of the Mn1–V2 pairs at 2.55 Å, all of the Mn1–V1 pairs at 2.56 Å and all of the Mn2–V2 pairs at 2.57 Å)", "energy_meV_per_magnetic_atom": 0}, {"order": "spins opposed in half of the Co–Mn2 pairs at 2.50 Å, all of the Mn1–V2 pairs at 2.55 Å, all of the Mn1–V1 pairs at 2.56 Å and half of the Mn2–V2 pairs at 2.57 Å (0.2 to 1.9 μB on V)", "energy_meV_per_magnetic_atom": 128}, {"order": "spins opposed in half of the Co–Mn2 pairs at 2.50 Å, all of the Mn1–V2 pairs at 2.55 Å, all of the Mn1–V1 pairs at 2.56 Å and all of the Mn2–V2 pairs at 2.57 Å (1.9 μB on only 2/3 of the V)", "energy_meV_per_magnetic_atom": 129}]}, "structure": {"cell": {"a": 2.951, "c": 11.69}, "sites": [["V", "1a", 0, 0, 0], ["V", "2g", 0, 0, 0.2531], ["Mn", "2h", 0.5, 0.5, 0.1272], ["Mn", "2h", 0.5, 0.5, 0.3821], ["Co", "1b", 0, 0, 0.5]], "relaxed_in": "r²SCAN", "starting_structure": "a calculated one from the Alexandria database"}, "ground_state": {"method": "r²SCAN", "program": "dft", "energy_above_hull_meV_per_atom": 22}, "notes_on_the_results": {"notes": ["By their coarse meshes of k-points, the list's energies can be several meV off.", "The polarisation is averaged over about 0.1 eV, and is negative since it favours the minority spin.", "Spins are parallel out to 2.50 Å, and opposed in all of the Mn1–V2 pairs at 2.55 Å and in all of the Mn1–V1 pairs at 2.56 Å.", "This is the lowest state found from 79 collinear starts. The list's distances and energies, per V or Mn or Co atom, are from rougher runs with fewer k-points, on the structure relaxed from parallel spins. Some spins of a parallel start turned over by themselves, so there is no relaxed parallel state to compare with. The list leaves out further states, from +134 up."]}}